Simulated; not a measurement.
{"material": "Ga(010) on TiC(001) (rock salt structure)", "family": "metal films on conducting carbides and nitrides", "design": {"metal": "Ga(010)", "substrate": "TiC(001)"}, "interface": "Ga(010) on TiC(001) (rock salt structure)", "metal_structure": "α-gallium", "model": "A clean film on a clean face, at 0 K. It is strained to a common cell with at least six of its atoms to a layer, and never to a smaller one or a multiple of that, even where the two lattices match, so it usually meets the face at many different sites. The work of adhesion is the work to part them, or twice the metal's surface energy if that is less. The contact angle follows from it by the Young–Dupré equation.", "method": "r²SCAN+rVV10 with PAW at 450 eV, in the DFT code. The learned potential PET-MAD searched for the face's reconstruction and the film's placing, and DFT relaxed the lowest that it found, with the ceramic's lower half held and the film's outer layers rigid. There is no dipole correction. Each material's crystal and surface energy, and an insulator's band edges, were calculated once beforehand, and aren't among this design's timed runs.", "check_against_measurements": {"summary": "The work of adhesion was compared with published wetting, mostly read at second hand (Samsonov 1980, Xiao 1996, Nicholas 1998, Frage 2002, and others). Nearly all is of liquid drops, whose works were divided by 0.78, the median ratio of the liquids' measured tensions to the calculated surface energies. Only six pairs on these crystals were scored, too few for a verdict. Changes between Ag, Cu, Co and Ni on TiN were 0.89 J/m² off, against 1.68 for predicting none. The one change of substrate was 2.7 J/m² off, against a single doubtful angle for Co on ZrN, so the least change is supported only for a change of metal. On TiN and TiC, Ag, Cu, Co and Sn came out 0.5 to 1.2 J/m² too high. Pairs that reacted in the laboratory or were disputed were left out, though some are allowed here, such as Co on TiC. The angle was not scored, and the height is unchecked. Those six are all on the rock salt structure. Two that were found later, Cu on Mo₂C and Ag on Ti₂SnC, were missed by 0.1 and 0.2 J/m². The second was calculated to wet fully, so its value is just twice silver's surface energy. The other structures are unchecked, as are films of Sb, Bi and compounds.", "properties": {"work of adhesion": {"bar": "missed, with an error in a change of 1.30 J/m² where at most 0.45 was allowed, on 4 independent changes where 8 were needed", "least_change_taken_as_resolved": "1.5 J/m²"}}}, "caution": "Some of these results are doubtful; see the notes after them.", "work_of_adhesion_J_per_m2": 1.94, "work_to_part_J_per_m2": 1.94, "work_to_part_before_sides_relax_J_per_m2": 2.58, "work_to_part_by_PET_MAD_J_per_m2": 1.87, "given_back_as_sides_relax_J_per_m2": {"film": 0.6, "ceramic": 0.04}, "contact_angle_degrees": 62, "metal_surface_energy_J_per_m2": 1.32, "ceramic_surface_energy_mean_of_both_faces_J_per_m2": 2.1, "first_layer_above_highest_ceramic_atom_angstrom": 1.95, "first_layer_to_nearest_ceramic_atom": {"Ga–C": {"least_angstrom": 1.99, "mean_angstrom": 2.02, "film_atoms": 8, "film_atoms_near_the_least": 8, "near_means_within_angstrom": 0.35}, "Ga–Ti": {"least_angstrom": 2.84, "mean_angstrom": 2.93, "film_atoms": 8, "film_atoms_near_the_least": 8, "near_means_within_angstrom": 0.35}}, "in_the_top_angstrom_of_a_cell_of_the_bare_face": "1 C and 1 Ti", "area_angstrom2": 84.0, "film_principal_strains": [0.0274, 0.0205], "angle_as_laid_between_film_shortest_in_plane_bond_and_face_shortest_repeat_degrees": 33.4, "k_mesh": [3, 3, 1], "crystals": ["Ga is indexed in Cmce, with a = 4.461 Å, b = 7.564 Å, c = 4.491 Å, as DFT relaxed it."], "registry": "Every atom of the first layer ends atop one C of the ceramic, within 0.31 Å sideways.", "structure_relaxed_by_PET_MAD": {"cell_angstrom": [[9.166, 0.0, 0.0], [0.0, 9.166, 0.0], [0.0, 0.0, 28.812]], "elements": ["C", "C", "C", "C", "C", "C", "C", "C", "C", "Ti", "Ti", "Ti", "Ti", "Ti", "Ti", "Ti", "Ti", "Ti", "C", "C", "C", "C", "C", "C", "C", "C", "C", "Ti", "Ti", "Ti", "Ti", "Ti", "Ti", "Ti", "Ti", "Ti", "C", "C", "C", "C", "C", "C", "C", "C", "C", "Ti", "Ti", "Ti", "Ti", "Ti", "Ti", "Ti", "Ti", "Ti", "C", "C", "C", "C", "C", "C", "C", "C", "C", "Ti", "Ti", "Ti", "Ti", "Ti", "Ti", "Ti", "Ti", "Ti", "Ga", "Ga", "Ga", "Ga", "Ga", "Ga", "Ga", "Ga", "Ga", "Ga", "Ga", "Ga", "Ga", "Ga", "Ga", "Ga", "Ga", "Ga", "Ga", "Ga", "Ga", "Ga", "Ga", "Ga", "Ga", "Ga", "Ga", "Ga", "Ga", "Ga", "Ga", "Ga", "Ga", "Ga", "Ga", "Ga", "Ga", "Ga", "Ga", "Ga", "Ga", "Ga", "Ga", "Ga", "Ga", "Ga", "Ga", "Ga"], "positions_angstrom": [[1.528, 1.527, 5.5], [1.528, 4.582, 5.5], [1.528, 7.637, 5.5], [4.583, 1.527, 5.5], [4.583, 4.582, 5.5], [4.583, 7.637, 5.5], [7.639, 1.527, 5.5], [7.639, 4.582, 5.5], [7.639, 7.637, 5.5], [0.0, 9.166, 5.599], [0.0, 3.055, 5.599], [0.0, 6.11, 5.599], [3.056, 9.166, 5.599], [3.056, 3.055, 5.599], [3.056, 6.11, 5.599], [6.111, 9.166, 5.599], [6.111, 3.055, 5.599], [6.111, 6.11, 5.599], [0.0, 0.0, 7.687], [0.0, 3.055, 7.687], [0.0, 6.111, 7.687], [3.055, 0.0, 7.687], [3.055, 3.055, 7.687], [3.055, 6.111, 7.687], [6.111, 0.0, 7.687], [6.111, 3.055, 7.687], [6.111, 6.111, 7.687], [1.528, 1.528, 7.687], [1.528, 4.583, 7.687], [1.528, 7.638, 7.687], [4.583, 1.528, 7.687], [4.583, 4.583, 7.687], [4.583, 7.638, 7.687], [7.638, 1.528, 7.687], [7.638, 4.583, 7.687], [7.638, 7.638, 7.687], [1.532, 1.522, 9.883], [1.53, 4.573, 9.854], [1.527, 7.64, 9.854], [4.581, 1.523, 9.887], [4.582, 4.573, 9.859], [4.587, 7.641, 9.86], [7.638, 1.519, 9.874], [7.638, 4.582, 9.852], [7.638, 7.64, 9.862], [0.004, -0.006, 9.833], [0.007, 3.057, 9.833], [0.002, 6.115, 9.823], [3.057, -0.002, 9.831], [3.057, 3.051, 9.827], [3.057, 6.107, 9.814], [6.108, -0.004, 9.835], [6.106, 3.058, 9.834], [6.108, 6.115, 9.823], [9.167, 0.003, 12.086], [9.163, 3.055, 12.012], [9.17, 6.111, 12.01], [3.057, -0.011, 12.049], [3.055, 3.05, 12.126], [3.055, 6.107, 12.013], [6.11, 0.004, 12.102], [6.114, 3.056, 12.019], [6.106, 6.111, 12.023], [1.519, 1.526, 11.951], [1.552, 4.613, 11.915], [1.553, 7.6, 11.911], [4.59, 1.529, 11.959], [4.557, 4.613, 11.924], [4.56, 7.602, 11.92], [7.643, 1.53, 11.924], [7.64, 4.591, 11.891], [7.641, 7.631, 11.935], [12.169, 8.88, 14.028], [12.16, 12.335, 14.154], [6.063, 6.08, 14.049], [9.114, 12.504, 13.996], [9.246, 8.878, 14.1], [9.213, 15.256, 14.03], [15.239, 8.918, 14.121], [15.379, 12.496, 13.996], [12.336, 5.138, 15.656], [12.32, 10.35, 15.991], [7.653, 4.907, 15.623], [7.714, 9.882, 15.815], [10.762, 7.212, 15.692], [9.956, 11.174, 15.822], [13.73, 7.339, 15.691], [14.653, 11.169, 15.844], [9.986, 7.571, 18.106], [9.986, 12.154, 18.106], [14.569, 7.571, 18.106], [14.569, 12.154, 18.106], [12.277, 9.083, 18.106], [12.277, 13.666, 18.106], [7.694, 9.083, 18.106], [7.694, 13.666, 18.106], [9.986, 5.28, 19.531], [9.986, 9.863, 19.531], [14.569, 5.28, 19.531], [14.569, 9.863, 19.531], [12.277, 6.792, 19.531], [12.277, 11.375, 19.531], [7.694, 6.792, 19.531], [7.694, 11.375, 19.531], [12.277, 7.571, 21.888], [12.277, 12.154, 21.888], [7.694, 7.571, 21.888], [7.694, 12.154, 21.888], [9.986, 9.083, 21.888], [9.986, 13.666, 21.888], [14.569, 9.083, 21.888], [14.569, 13.666, 21.888], [12.277, 5.28, 23.312], [12.277, 9.863, 23.312], [7.694, 5.28, 23.312], [7.694, 9.863, 23.312], [9.986, 6.792, 23.312], [9.986, 11.375, 23.312], [14.569, 6.792, 23.312], [14.569, 11.375, 23.312]]}, "structure_relaxed_by_DFT": {"cell_angstrom": [[9.166, 0.0, 0.0], [0.0, 9.166, 0.0], [0.0, 0.0, 28.812]], "elements": ["C", "C", "C", "C", "C", "C", "C", "C", "C", "Ti", "Ti", "Ti", "Ti", "Ti", "Ti", "Ti", "Ti", "Ti", "C", "C", "C", "C", "C", "C", "C", "C", "C", "Ti", "Ti", "Ti", "Ti", "Ti", "Ti", "Ti", "Ti", "Ti", "C", "C", "C", "C", "C", "C", "C", "C", "C", "Ti", "Ti", "Ti", "Ti", "Ti", "Ti", "Ti", "Ti", "Ti", "C", "C", "C", "C", "C", "C", "C", "C", "C", "Ti", "Ti", "Ti", "Ti", "Ti", "Ti", "Ti", "Ti", "Ti", "Ga", "Ga", "Ga", "Ga", "Ga", "Ga", "Ga", "Ga", "Ga", "Ga", "Ga", "Ga", "Ga", "Ga", "Ga", "Ga", "Ga", "Ga", "Ga", "Ga", "Ga", "Ga", "Ga", "Ga", "Ga", "Ga", "Ga", "Ga", "Ga", "Ga", "Ga", "Ga", "Ga", "Ga", "Ga", "Ga", "Ga", "Ga", "Ga", "Ga", "Ga", "Ga", "Ga", "Ga", "Ga", "Ga", "Ga", "Ga"], "positions_angstrom": [[1.528, 1.527, 5.5], [1.528, 4.582, 5.5], [1.528, 7.637, 5.5], [4.583, 1.527, 5.5], [4.583, 4.582, 5.5], [4.583, 7.637, 5.5], [7.639, 1.527, 5.5], [7.639, 4.582, 5.5], [7.639, 7.637, 5.5], [0.0, 9.166, 5.599], [0.0, 3.055, 5.599], [0.0, 6.11, 5.599], [3.056, 9.166, 5.599], [3.056, 3.055, 5.599], [3.056, 6.11, 5.599], [6.111, 9.166, 5.599], [6.111, 3.055, 5.599], [6.111, 6.11, 5.599], [0.0, 0.0, 7.687], [0.0, 3.055, 7.687], [0.0, 6.111, 7.687], [3.055, 0.0, 7.687], [3.055, 3.055, 7.687], [3.055, 6.111, 7.687], [6.111, 0.0, 7.687], [6.111, 3.055, 7.687], [6.111, 6.111, 7.687], [1.528, 1.528, 7.687], [1.528, 4.583, 7.687], [1.528, 7.638, 7.687], [4.583, 1.528, 7.687], [4.583, 4.583, 7.687], [4.583, 7.638, 7.687], [7.638, 1.528, 7.687], [7.638, 4.583, 7.687], [7.638, 7.638, 7.687], [1.528, 1.526, 9.875], [1.528, 4.579, 9.841], [1.525, 7.641, 9.84], [4.58, 1.526, 9.882], [4.578, 4.579, 9.847], [4.583, 7.642, 9.848], [7.635, 1.524, 9.867], [7.634, 4.583, 9.84], [7.635, 7.642, 9.857], [0.002, -0.004, 9.814], [0.004, 3.06, 9.815], [0.0, 6.111, 9.807], [3.054, -0.002, 9.819], [3.053, 3.054, 9.81], [3.055, 6.108, 9.795], [6.105, -0.004, 9.814], [6.101, 3.06, 9.818], [6.104, 6.112, 9.81], [9.158, 0.006, 12.058], [9.162, 3.054, 12.011], [9.172, 6.11, 12.008], [3.055, -0.016, 12.043], [3.05, 3.06, 12.094], [3.051, 6.109, 11.983], [6.11, 0.006, 12.086], [6.107, 3.055, 12.02], [6.096, 6.112, 12.023], [1.515, 1.527, 11.929], [1.548, 4.61, 11.893], [1.545, 7.601, 11.889], [4.584, 1.529, 11.941], [4.55, 4.61, 11.904], [4.559, 7.604, 11.903], [7.638, 1.533, 11.903], [7.635, 4.589, 11.875], [7.638, 7.63, 11.906], [12.133, 8.915, 14.015], [12.122, 12.366, 14.118], [6.015, 6.079, 14.049], [9.098, 12.526, 13.994], [9.284, 8.895, 14.066], [9.229, 15.26, 14.024], [15.25, 8.924, 14.093], [15.371, 12.516, 13.994], [12.422, 5.148, 15.617], [12.339, 10.403, 15.985], [7.643, 4.934, 15.612], [7.743, 9.837, 15.786], [10.796, 7.218, 15.682], [9.983, 11.153, 15.782], [13.702, 7.431, 15.666], [14.675, 11.122, 15.816], [9.988, 7.574, 18.104], [9.988, 12.157, 18.104], [14.571, 7.574, 18.104], [14.571, 12.157, 18.104], [12.28, 9.087, 18.104], [12.28, 13.67, 18.104], [7.696, 9.087, 18.104], [7.696, 13.67, 18.104], [9.988, 5.283, 19.528], [9.988, 9.866, 19.528], [14.571, 5.283, 19.528], [14.571, 9.866, 19.528], [12.28, 6.795, 19.528], [12.28, 11.378, 19.528], [7.696, 6.795, 19.528], [7.696, 11.378, 19.528], [12.28, 7.574, 21.885], [12.28, 12.157, 21.885], [7.696, 7.574, 21.885], [7.696, 12.157, 21.885], [9.988, 9.087, 21.885], [9.988, 13.67, 21.885], [14.571, 9.087, 21.885], [14.571, 13.67, 21.885], [12.28, 5.283, 23.31], [12.28, 9.866, 23.31], [7.696, 5.283, 23.31], [7.696, 9.866, 23.31], [9.988, 6.795, 23.31], [9.988, 11.378, 23.31], [14.571, 6.795, 23.31], [14.571, 11.378, 23.31]]}, "notes_on_the_results": {"warnings": ["The first layer's atoms have moved sideways against one another by 1.4 Å in rms, so that layer has turned or rearranged under the rest of the film, and the results are for that structure. In PET-MAD this placing takes 1.87 J/m² to part, against a median of 1.77 for all 16.", "Ga(010) is a costly face of α-Ga (1.32 J/m², against 0.75 for (100) by the same method), so it overstates how strongly gallium can hold."]}, "run_times": ["search of a film's placings with PET-MAD (120 atoms): 141 s on 16 vCPUs (AMD EPYC).", "r²SCAN+rVV10 relaxation of a slab, 6 runs (48 to 120 atoms): 52 to 652 s each on 16 vCPUs (AMD EPYC, Intel Xeon)."]}